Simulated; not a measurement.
{"formula": "CaMnTeO6", "space_group": "P312", "property": "magnetic ordering temperature, exchange couplings and magnons", "method": {"name": "r²SCAN+U (U = 1.7 eV on Mn) fit to collinear orders' energies, with a classical Monte Carlo", "program": "The DFT code and UppASD 6.0.2", "known_error": "On oxides and fluorides with a U it was mostly too low, and came within a quarter of the measured ordering temperature for 7 of 9 in our first test but only 1 of 11 in a second, where it gave 0.1 to 2 times the measured one, and it was far too high for a ferromagnetic iodide."}, "notes": ["These values belong to the calculated collinear order, which may well not be the real one, and another order would have others.", "The couplings are from the energies of collinear orders, with the relaxed crystal held. 16 runs were made, in cells of up to 36 atoms. The k-meshes have 24 to 48 points.", "The model leaves out anisotropy, which can hold a collinear order against a small gain.", "The Curie–Weiss temperature is much rougher than an ordering temperature, and can have the wrong sign where couplings compete.", "A coupling's neighbours are the number of such pairs that an atom of its first site has, on average.", "With the same couplings, quantum spins S would have mean-field and Curie–Weiss temperatures (S + 1)/S times as large as these classical ones.", "With a U the couplings and magnons may still be too strong. Classical spins order too low, which can hide that in the temperature.", "The values leave out spin–orbit coupling.", "The remaining notes are on the crystal's structure and ground state.", "In our tests on oxides, the gap in r²SCAN with a U missed measured ones by 0.5 eV on average, and was about as often too wide as too narrow.", "r²SCAN+U can choose the wrong magnetic order, or give one to a crystal that really has none."], "caution": "Some of these results are doubtful; see the notes after them.", "values": {"neel_temperature_K": null, "mean_field_temperature_K": null, "curie_weiss_temperature_K": -7.6, "model_keeps_the_order": false, "magnon_bandwidth_meV": null, "mean_spins_with_what_they_induce_μB": {"Mn": 3.0}, "chief_couplings": [{"pair": "Mn–Mn", "distance_Å": 5.05, "neighbours": 6, "spins": "67% opposed", "J_meV": -0.27}, {"pair": "Mn–Mn", "distance_Å": 5.05, "neighbours": 2, "spins": "half opposed", "J_meV": -0.06}, {"pair": "Mn–Mn", "distance_Å": 7.15, "neighbours": 6, "spins": "83% opposed", "J_meV": -0.02}, {"pair": "Mn–Mn", "distance_Å": 8.75, "neighbours": 6, "spins": "33% opposed", "J_meV": -0.01}]}, "structure": {"cell": {"a": 5.051, "c": 5.057}, "sites": [["Ca", "1a", 0, 0, 0], ["Mn", "1d", "1/3", "2/3", 0.5], ["Te", "1f", "2/3", "1/3", 0.5], ["O", "6l", 0.0031, 0.3732, 0.7099]], "relaxed_in": "r²SCAN+U (U = 1.7 eV on Mn)", "starting_structure": "a calculated one, made by putting other elements into a structure from the Materials Project or the Crystallography Open Database and relaxing it with the learned potential PET-OMat"}, "ground_state": {"method": "r²SCAN+U", "program": "dft", "energy_above_hull_meV_per_atom": 0, "magnetic_order": "antiferromagnetic"}, "notes_on_the_results": {"notes": ["They are fitted to E = −Σ J e·e over pairs of unit vectors, so a positive J favours parallel spins. There are 5 couplings, out to 8.7 Å, which take in those of longer bonds. Of the couplings, 1 is too small to tell from none, and taken as none. The fit misses the energies by 0.01 meV per spin, where those energies span 1.3 meV per spin.", "All of one atom's couplings add up to: Mn +0.62 meV. In such a sum each counts as positive where it favours this order. In the model, parallel spins lie 1.3 meV per spin above this order, with the structure held.", "Cooled in UppASD, the model ends in a spiral or canted state, 0.14 meV per spin below this order. That gain is 30.4% of the cooled state's energy. In that state the Mn–Mn pairs at 5.05 Å that are parallel in this order have a mean cosine of −0.50, and the Mn–Mn pairs at 5.05 Å that are opposed in this order have a mean cosine of −0.50.", "In a classical Monte Carlo (UppASD) the cooled state orders at 1.7 K, against 3.5 K in mean field. Since that state isn't the collinear order that was calculated, neither of its temperatures is given as a value."]}, "run_times": {"this_property": ["r²SCAN+U single point, 10 runs (36 atoms, spin-polarised): from 15 s (24 k-points) to 32 s (30 k-points) on 16 vCPUs (AMD EPYC), summing to 3.5 min.", "r²SCAN+U single point, 6 runs (18 atoms, spin-polarised): from 16 s (48 k-points) to 33 s (45 k-points) on 4 vCPUs (AMD EPYC), summing to 2.7 min.", "UppASD, classical Heisenberg Monte Carlo temperature scan with the model's ground state (4 spins and 40 couplings per cell, supercells of some thousands of spins): 21 s on 16 vCPUs (Intel Xeon).", "Together these used 73 vCPU-minutes."]}}